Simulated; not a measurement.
{"material": "amorphous Zr₅₉Ta₄₁ oxide", "family": "amorphous high-κ oxides", "design": {"base": "Ta", "second": "Zr", "second_percent": 59, "third": null, "third_percent": 0, "fourth": null, "fourth_percent": 0, "nitrogen": 0}, "nominal_atomic_percent": {"O": 68.8, "Ta": 12.79, "Zr": 18.41}, "method": "One cell of this glass, which learned potentials quenched from the melt and DFT then relaxed. One cell's values scatter about the glass's. Springs kept the hot anions from pairing. So fast a quench leaves more disorder than a real glass has, and the composition may really crystallise or unmix. VASP then calculated the cells in r²SCAN+rVV10 at one k-point, without spin. A cell counts as relaxed if no force is over 0.15 eV/Å. A learned potential proposes how the ions follow a strain or a field, and directions in which it slides are pinned. That can leave one cell's modulus a fifth too high. The moduli are Voigt's averages, an upper bound. Neighbours are counted within 1.32 times the cation's usual distance to its three nearest anions, and their means are over the cations. The mean bond length averages each kind of bond's median. The formation energy is from the elements' crystals and molecules, whose runs had their own cutoff and k-meshes, with no correction. The electrons' responses are plain r²SCAN's. The spectrum is of independent electrons on a finer mesh, with the empty bands raised by HSE06's shift. Tauc's line is fitted where α is 30,000 to 200,000 per cm, and no gap is given where it ends well below the cells' lowest transitions. The index is at 633 nm, from ε∞ in a finite field, with that spectrum's dispersion.", "check_against_measurements": {"summary": "Against measurements on dense films and bulk glasses of oxides and oxynitrides, this method's mean error, and its root-mean-square error in a change, were: density 1% low and 5% (45 cases); Young's modulus 18% low and 21% (29 cases); index 1% high and 3% (34 cases); dielectric constant κ 3% low and 37% (76 cases); Tauc gap 13% low and 23% (31 cases, and 1 with no value). Over amorphous materials of all sorts, they were 1% high and 2% for 50 bond lengths, and 1% high and 13% for 53 coordination numbers. No formation energy or thermal conductivity was compared.", "properties": {"density": {"bar": "met", "least_change_taken_as_resolved": "12%"}, "Young's modulus": {"bar": "missed, with an error in a change of 21% (23% among films), against a bar of 11% and 64% for predicting no change", "least_change_taken_as_resolved": "26%"}, "refractive index": {"bar": "missed, with an error in a change of 4.1% among films, against a bar of 3.5% and 19% for predicting no change", "least_change_taken_as_resolved": "7%"}, "dielectric constant κ": {"bar": "missed, with an error in a change of 37% (45% among films), against a bar of 15% and 90% for predicting no change", "least_change_taken_as_resolved": "57%"}, "Tauc gap": {"bar": "missed, with an error in a change of 23%, against a bar of 9% and 39% for predicting no change", "least_change_taken_as_resolved": "26%"}, "mean bond length": {"bar": "missed, with an error in a change of 2.7% among films, against a bar of 2% and 22% for predicting no change", "least_change_taken_as_resolved": "4%"}, "mean coordination number": {"bar": "missed, with an error in a change of 13% (15% among films), against a bar of 10% and 69% for predicting no change", "least_change_taken_as_resolved": "17%"}}}, "known_limit": "In the comparison with measurements, five of nine films with much La or Zr had a calculated κ of 1.6 to 1.8 times the measured one, though two of LaLuO₃ had a third too little. So a rise in κ that comes from adding either may not be real.", "atoms_in_the_cell": {"O": 66, "Ta": 12, "Zr": 18}, "density_g_per_cm3": 6.925, "youngs_modulus_gpa": 145.673, "mean_coordination": 6.5, "mean_bond_length_angstrom": 2.087, "formation_energy_ev_per_atom": -3.414, "bulk_modulus_gpa": 141.261, "shear_modulus_gpa": 54.842, "failures": [], "structure_from_the_learned_potential": {"cubic_cell_side_angstrom": 10.564, "positions_angstrom": {"O": [[7.168, 0.157, 1.993], [0.925, 7.603, 7.28], [8.883, 0.392, 3.962], [3.512, 4.577, 7.049], [2.802, 4.561, 1.35], [9.428, 5.056, 9.18], [0.563, 3.056, 8.975], [7.216, 0.655, 8.315], [2.053, 9.171, 2.061], [8.583, 2.77, 8.459], [10.14, 2.112, 5.936], [8.476, 8.195, 5.121], [4.023, 7.14, 6.759], [5.829, 5.032, 1.667], [1.408, 9.671, 4.769], [9.993, 9.824, 6.439], [8.181, 3.75, 6.041], [3.332, 1.361, 9.626], [6.045, 5.845, 5.275], [8.607, 8.519, 7.927], [6.302, 4.025, 8.51], [10.155, 8.542, 3.179], [2.097, 5.379, 8.858], [9.968, 7.694, 9.692], [9.962, 6.159, 4.589], [3.885, 8.571, 4.098], [4.366, 10.478, 1.735], [9.575, 0.095, 9.08], [7.24, 6.742, 10.222], [6.529, 9.545, 10.158], [6.822, 2.55, 3.502], [4.024, 3.279, 4.054], [4.067, 5.706, 3.671], [0.173, 4.119, 1.073], [3.672, 10.392, 6.092], [4.043, 4.012, 9.821], [5.712, 9.351, 7.544], [1.972, 6.9, 5.052], [1.036, 4.69, 6.52], [9.107, 9.383, 1.085], [9.13, 1.853, 0.598], [6.294, 9.2, 5.118], [1.747, 7.084, 0.1], [1.309, 6.613, 2.56], [9.434, 6.424, 1.584], [1.488, 10.28, 7.841], [1.449, 3.976, 3.599], [2.308, 1.485, 4.517], [4.637, 6.57, 9.552], [4.016, 9.333, 9.93], [3.966, 7.177, 1.439], [6.248, 1.62, 10.522], [0.991, 9.563, 10.276], [7.39, 1.22, 5.926], [7.893, 4.243, 0.503], [2.238, 1.432, 1.897], [9.46, 3.309, 3.426], [2.436, 2.121, 6.938], [6.857, 7.75, 2.009], [9.318, 5.974, 7.03], [7.714, 5.396, 3.423], [6.997, 6.594, 7.465], [5.686, 3.459, 5.961], [5.099, 1.74, 7.595], [4.73, 2.719, 1.695], [4.821, 0.795, 4.048]], "Ta": [[5.667, 1.198, 2.406], [8.543, 6.73, 8.754], [2.131, 6.164, 6.834], [7.584, 5.982, 1.559], [6.99, 2.479, 7.407], [2.743, 3.155, 2.605], [8.651, 2.143, 4.566], [3.048, 7.09, 3.156], [4.673, 8.847, 6.004], [0.021, 9.252, 8.475], [3.072, 5.853, 10.457], [9.665, 3.433, 10.357]], "Zr": [[5.449, 7.993, 0.214], [2.905, 10.398, 3.49], [7.671, 9.773, 6.592], [10.451, 5.054, 2.969], [5.746, 4.439, 3.826], [5.37, 5.346, 7.171], [5.849, 3.618, 0.073], [1.094, 0.666, 6.119], [8.072, 6.219, 5.458], [5.21, 0.263, 9.067], [2.592, 3.231, 8.589], [4.079, 2.006, 5.725], [8.136, 0.264, 10.457], [0.112, 8.141, 5.144], [0.326, 8.114, 1.165], [8.282, 9.232, 2.948], [9.899, 3.951, 7.277], [2.636, 10.502, 0.33]]}}, "structure_relaxed_by_dft": {"cubic_cell_side_angstrom": 10.53, "positions_angstrom": {"O": [[7.157, 0.132, 2.005], [0.917, 7.569, 7.241], [8.854, 0.371, 3.966], [3.521, 4.563, 6.97], [2.784, 4.534, 1.337], [9.422, 5.035, 9.173], [0.579, 3.031, 8.954], [7.167, 0.707, 8.337], [2.104, 9.056, 2.069], [8.563, 2.775, 8.422], [10.099, 2.112, 5.908], [8.448, 8.166, 5.121], [3.981, 7.164, 6.773], [5.792, 5.011, 1.646], [1.406, 9.648, 4.737], [9.965, 9.795, 6.413], [8.154, 3.76, 5.994], [3.311, 1.348, 9.596], [5.973, 5.855, 5.347], [8.588, 8.51, 7.92], [6.293, 4.025, 8.523], [10.123, 8.509, 3.172], [2.115, 5.359, 8.79], [9.952, 7.665, 9.662], [9.915, 6.13, 4.58], [3.899, 8.556, 4.078], [4.36, 10.431, 1.727], [9.553, 0.12, 9.033], [7.227, 6.685, 10.194], [6.517, 9.504, 10.11], [6.812, 2.535, 3.487], [3.987, 3.317, 4.065], [4.087, 5.745, 3.609], [0.211, 4.075, 1.077], [3.64, 10.377, 6.035], [4.034, 3.991, 9.776], [5.697, 9.357, 7.502], [1.981, 6.89, 4.998], [1.036, 4.654, 6.468], [9.056, 9.313, 1.075], [9.115, 1.827, 0.616], [6.291, 9.202, 5.075], [1.716, 7.021, 0.089], [1.296, 6.578, 2.54], [9.394, 6.38, 1.593], [1.512, 10.24, 7.8], [1.47, 3.995, 3.622], [2.289, 1.52, 4.468], [4.657, 6.501, 9.43], [4.003, 9.279, 9.884], [3.959, 7.119, 1.358], [6.198, 1.596, 0.06], [0.976, 9.527, 10.265], [7.382, 1.218, 5.931], [7.883, 4.205, 0.535], [2.208, 1.388, 1.896], [9.437, 3.29, 3.391], [2.408, 2.119, 6.895], [6.814, 7.724, 1.979], [9.3, 5.953, 7.019], [7.629, 5.402, 3.449], [6.99, 6.622, 7.454], [5.688, 3.439, 5.942], [5.052, 1.763, 7.587], [4.67, 2.724, 1.713], [4.793, 0.829, 4.019]], "Ta": [[5.657, 1.198, 2.36], [8.543, 6.703, 8.734], [2.131, 6.131, 6.783], [7.545, 5.95, 1.57], [6.952, 2.5, 7.38], [2.723, 3.118, 2.606], [8.595, 2.136, 4.526], [3.023, 7.115, 3.099], [4.661, 8.838, 5.965], [0.029, 9.231, 8.447], [3.066, 5.819, 10.416], [9.644, 3.411, 10.33]], "Zr": [[5.454, 7.943, 0.167], [2.91, 10.375, 3.49], [7.68, 9.75, 6.546], [10.434, 5.024, 2.969], [5.697, 4.462, 3.887], [5.32, 5.421, 7.302], [5.829, 3.609, 0.099], [1.083, 0.675, 6.08], [8.023, 6.184, 5.467], [5.186, 0.267, 9.037], [2.585, 3.187, 8.56], [4.062, 2.034, 5.701], [8.125, 0.247, 10.435], [0.119, 8.105, 5.123], [0.312, 8.062, 1.164], [8.238, 9.177, 2.957], [9.873, 3.928, 7.238], [2.632, 10.443, 0.333]]}}, "run_times": ["melt and quench on the learned potential PET-MAD-S 1.6 (with VASP's single points, to correct its pressure), 6 runs (96 to 103 atoms): 2,937 to 6,650 s each on 4 vCPUs (AMD EPYC, Intel Xeon).", "r²SCAN+rVV10 relaxation in VASP, 6 runs (96 to 103 atoms): 240 to 2,525 s each on 16 vCPUs (AMD EPYC, Intel Xeon).", "r²SCAN response to a field in VASP, 4 runs (96 to 103 atoms): 1,001 to 2,463 s each on 16 vCPUs (AMD EPYC, Intel Xeon).", "r²SCAN+rVV10 force constants in VASP, 4 runs (96 to 103 atoms): 382 to 660 s each on 16 vCPUs (AMD EPYC, Intel Xeon).", "r²SCAN+rVV10 elastic constants in VASP, 6 runs (96 to 103 atoms): 502 to 1,195 s each on 16 vCPUs (AMD EPYC, Intel Xeon).", "HSE06 levels in VASP, 4 runs (96 to 103 atoms): 176 to 323 s each on 16 vCPUs (AMD EPYC, Intel Xeon).", "r²SCAN optical spectrum in VASP, 4 runs (96 to 103 atoms): 475 to 921 s each on 16 vCPUs (AMD EPYC, Intel Xeon)."]}